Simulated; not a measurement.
{"molecule": "NiHI", "what": "The cross section and rate for the ionisation of hydridoiodonickel by electrons, with its polarisability, in the gas", "formula": "HINi", "about": "Each species is calculated as one molecule in vacuum, in its lowest form found. Molecules are chosen to fill series, and some have never been made.", "series": ["The ions of MHI, in the gas", "The ions of NiIX, in the gas", "The ions of NiHX, in the gas", "The ions of NiH₂₋ₙIₙ, in the gas"], "method": {"structure": "The lowest form found of the neutral, a triplet, from starts that the learned potential OrbMol-v2 proposed. It was relaxed in ωB97X-D3(BJ), in PySCF.", "cross_section": "The binary-encounter-Bethe (BEB) model of Kim and Rudd (Phys. Rev. A 50, 3954), a formula with no fitted constant, on the binding and kinetic energies of Hartree–Fock orbitals from PySCF 2.15.1. Those are in def2-TZVP. The level with the largest share (92%) of the orbital that ωB97X-D3(BJ)'s ion lacks is moved to ωB97M-V's vertical ionisation energy, as is any that lies above that, and the others keep Hartree–Fock's energies, which are often too deep. The rates depend strongly on those levels, so they're rougher than the peak. It's the total over all the ions that a collision gives, but leaves out excitation followed by autoionisation. Orbitals of like energies are listed together. Atoms beyond Ne have that basis uncontracted, and SBKJC core potentials, after Huo and Kim (Chem. Phys. Lett. 319, 576). Ionisation from those cores is left out.", "on_G₀W₀'s_levels": "The same sum, on ωB97X-D3(BJ)'s orbitals in that basis, with their binding energies from PySCF's G₀W₀ (density-fitted, by analytic continuation), and with no level moved. Each estimates a band of the photoelectron spectrum, without spin–orbit coupling, though beyond about 20 eV a real band often breaks up into satellites. Levels that DFT puts deeper than 40 eV only keep DFT's energies, and are marked so. A level's make-up is Löwdin's, in the free atoms' orbitals. Each spin has levels of its own, which only roughly stand for the ion's multiplets.", "dipole_and_polarisability": "ωB97M-V without its VV10 term, in PySCF, with all electrons in x2c-TZVPPall and diffuse functions. The polarisability is the electronic part alone, from the dipole in small static fields."}, "checks_against_measurements": ["On 1 measured peak cross section of a transition metal's compound, BEB on Hartree–Fock's levels is off by 0.30 Å² (2.0%), but that is too few to judge. BEB on G₀W₀'s levels is off by 9.7%.", "The rates, and the cross sections away from the peak, aren't checked.", "On 23 measured first photoelectron bands of transition metals' compounds (mostly closed shells), G₀W₀ is off by a mean of 0.25 eV (2.6%) and at most 0.7 eV, which passes the limit of 5% that was set beforehand. Their deeper levels aren't checked.", "On 16 measured polarisabilities (of hydrides, halides, three metallocenes and OsO4), ωB97M-V is off by a mean of 0.31 Å³ (3.6%), which passes the limit of 6% that was set beforehand, as do its trends. It had no case like this one, so this counts as unchecked."], "doubts": ["Some of these results are doubtful; see the notes after them."], "vertical_ionisation_energy_eV": {"ωB97M-V": 9.39, "PBE0-D3(BJ)": 9.42, "r²SCAN-D4": 9.44, "B2GP-PLYP-D3(BJ)": 9.45, "CCSD(T)": 9.43}, "Hartree–Fock_orbitals_[binding_eV,kinetic_eV,electrons]": [[10.0, 15.1, 3, "moved to the ionisation energy"], [10.1, 13.3, 1], [10.7, 17.0, 1], [11.1, 18.6, 1], [12.5, 20.8, 1], [13.2, 24.6, 1], [18.6, 236.0, 3], [20.6, 242.1, 3], [22.1, 241.0, 2], [23.9, 14.2, 1], [24.0, 31.9, 1], [87.8, 125.9, 3], [94.8, 127.6, 3], [134.4, 66.3, 1], [140.3, 66.9, 1]], "BEB_cross_section_Å²": {"10 eV": 0.205, "12 eV": 1.25, "15 eV": 3.01, "20 eV": 5.21, "30 eV": 7.65, "50 eV": 9.03, "70 eV": 8.97, "100 eV": 8.34, "200 eV": 6.4, "500 eV": 3.81, "1000 eV": 2.36}, "its_peak": {"eV": 57, "Å²": 9.08}, "BEB_rate_coefficient_for_Maxwellian_electrons_m³_per_s": {"kT = 2 eV": {"value": 5.6e-16, "with_the_methods'_highest_and_lowest_ionisation_energies": [5.4e-16, 5.6e-16]}, "kT = 3 eV": {"value": 3.8e-15, "with_the_methods'_highest_and_lowest_ionisation_energies": [3.7e-15, 3.8e-15]}, "kT = 5 eV": {"value": 2e-14, "with_the_methods'_highest_and_lowest_ionisation_energies": [2e-14, 2e-14]}, "kT = 10 eV": {"value": 8.3e-14, "with_the_methods'_highest_and_lowest_ionisation_energies": [8.3e-14, 8.3e-14]}}, "on_G₀W₀'s_levels": {"G₀W₀_levels_[binding_eV,kinetic_eV,electrons,make-up]": [[9.7, 19.4, 1, "97% I 5p"], [9.7, 21.7, 2, "95% I 5p"], [9.8, 16.5, 1, "91% I 5p"], [10.5, 20.7, 1, "63% I 5p, 32% H 1s"], [10.6, 40.5, 1, "70% I 5p"], [11.9, 48.7, 1, "36% Ni 4s, 27% H 1s"], [12.0, 105.1, 1, "42% Ni 3d, 35% H 1s"], [12.8, 238.5, 1, "99% Ni 3d"], [13.2, 200.7, 2, "85% Ni 3d"], [14.1, 238.3, 2, "98% Ni 3d"], [14.4, 236.6, 1, "98% Ni 3d"], [15.2, 226.4, 2, "93% Ni 3d"], [20.8, 12.4, 2, "92% I 5s"], [75.8, 125.5, 3, "100% Ni 3p", "DFT's"], [78.6, 126.5, 3, "100% Ni 3p", "DFT's"], [116.9, 66.0, 1, "99% Ni 3s", "DFT's"], [119.4, 66.4, 1, "99% Ni 3s", "DFT's"]], "BEB_cross_section_Å²": {"10 eV": 0.0931, "12 eV": 1.02, "15 eV": 2.61, "20 eV": 4.74, "30 eV": 7.31, "50 eV": 8.99, "70 eV": 9.16, "100 eV": 8.77, "200 eV": 7.05, "500 eV": 4.36, "1000 eV": 2.74}, "its_peak": {"eV": 64, "Å²": 9.18}, "BEB_rate_coefficient_for_Maxwellian_electrons_m³_per_s": {"kT = 2 eV": 4.6e-16, "kT = 3 eV": 3.3e-15, "kT = 5 eV": 1.8e-14, "kT = 10 eV": 7.9e-14}, "agreement": "Its first level, at 9.65 eV, is within 1% of ωB97M-V's vertical ionisation energy without its spin–orbit shift. Its peak is 1% above that on Hartree–Fock's levels, and its rate at kT = 3 eV is 14% below theirs."}, "in_ωB97M-V": {"dipole_moment_D": 2.15, "mean_polarisability_Å³": 10.0}, "atoms_in_ωB97X-D3(BJ)_Å": "Ni 0.000 0.000 0.000; H 1.471 0.311 0.161; I -2.128 0.600 -0.999", "notes_on_the_results": {"doubts": ["In r²SCAN-D4, NiHI slid away from the electronic state that it started in."]}, "run_times": ["ωB97X-D3(BJ) relaxations of a neutral species, with its vibrations, and its single points in four functionals and with spin–orbit coupling, and its ions at that structure, its Hartree–Fock orbitals and its dipole in small fields, in PySCF (3 atoms): 1,021 s on 4 vCPUs (AMD EPYC).", "ωB97X-D3(BJ) single points of a neutral and its cation, with the neutral's Hartree–Fock orbitals and G0W0 levels, in PySCF (3 atoms): 61 s on 4 vCPUs (Intel Xeon)."]}